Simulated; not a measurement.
{"formula": "Co2CrV3(PO4)6", "space_group": "P1", "property": "band gap", "method": {"name": "HSE06, without phonons or spin–orbit coupling", "program": "dft", "known_error": "In our tests on 44 magnetic insulators of 3d metals, HSE06 missed the measured gap, mostly an edge of absorption, by 0.7 eV on average, and was usually too wide."}, "notes": ["HSE06 can hold up moments and open a false gap in a compound that is really a metal, as many with one d electron or a mixed valence are.", "Coordinates of k are in the reciprocal axes of the conventional cell.", "The remaining notes are on the crystal's structure and ground state.", "r²SCAN+U can choose the wrong magnetic order, or give one to a crystal that really has none.", "With a U, an order of the d orbitals can distort a crystal far more than it really does."], "caution": "The crystal's structure or ground state is in some doubt; see the notes after the results.", "structure": {"cell": {"a": 8.381, "b": 8.392, "c": 8.415, "alpha": 60.81, "beta": 60.95, "gamma": 60.89}, "sites": [["Co", "1a", 0, 0, 0], ["Co", "1a", 0.4988, 0.4998, 0.5009], ["Cr", "1a", 0.6392, 0.6405, 0.6405], ["V", "1a", 0.1438, 0.1434, 0.1432], ["V", "1a", 0.3571, 0.3606, 0.3603], ["V", "1a", 0.8562, 0.8569, 0.856], ["P", "1a", 0.0401, 0.4581, 0.752], ["P", "1a", 0.2498, 0.9581, 0.5438], ["P", "1a", 0.4574, 0.7504, 0.04], ["P", "1a", 0.5426, 0.2503, 0.9562], ["P", "1a", 0.7505, 0.0396, 0.457], ["P", "1a", 0.9556, 0.5438, 0.2509], ["O", "1a", 0.0008, 0.383, 0.1821], ["O", "1a", 0.0601, 0.2586, 0.9155], ["O", "1a", 0.0848, 0.9397, 0.7412], ["O", "1a", 0.1132, 0.5079, 0.3151], ["O", "1a", 0.1812, 0.0032, 0.3828], ["O", "1a", 0.2383, 0.4485, 0.5938], ["O", "1a", 0.2583, 0.9133, 0.0629], ["O", "1a", 0.3111, 0.1165, 0.5104], ["O", "1a", 0.3808, 0.1815, 0.9999], ["O", "1a", 0.4093, 0.7602, 0.5559], ["O", "1a", 0.4484, 0.589, 0.2375], ["O", "1a", 0.4912, 0.6905, 0.8819], ["O", "1a", 0.5069, 0.3093, 0.1152], ["O", "1a", 0.5529, 0.4108, 0.759], ["O", "1a", 0.5904, 0.2374, 0.4469], ["O", "1a", 0.6169, 0.8211, 0.997], ["O", "1a", 0.69, 0.8816, 0.4903], ["O", "1a", 0.7411, 0.086, 0.935], ["O", "1a", 0.7577, 0.555, 0.4104], ["O", "1a", 0.8209, 0.995, 0.6171], ["O", "1a", 0.8817, 0.4934, 0.6906], ["O", "1a", 0.915, 0.0605, 0.2591], ["O", "1a", 0.938, 0.7422, 0.0867], ["O", "1a", 0.9954, 0.6176, 0.8237]], "relaxed_in": "r²SCAN+U (U = 2.3 eV on Co, 1 eV on Cr and 1 eV on V)", "starting_structure": "a calculated one from the Materials Project"}, "values": {"band_gap_eV": 1.5, "gap_type": "direct", "valence_top_at": "zone-boundary point k = (0.5, 0, 0.5)", "conduction_bottom_at": "zone-boundary point k = (0.5, 0, 0.5)", "least_direct_gap_eV": 1.5, "sizes_of_the_largest_moments_within_atomic_spheres_μB": {"Co": 2.71, "Cr": 2.41, "V": 1.5}}, "ground_state": {"method": "r²SCAN+U", "program": "dft", "energy_above_hull_meV_per_atom": 10, "band_gap_eV": 0.31, "magnetic_order": "ferromagnetic", "kind_of_order_is_decided_in_this_method": false}, "notes_on_the_results": {"notes": ["Both edges belong to the majority spin.", "The conduction bands are as low at a point near k = (0, 0.33, −0.33), to within 0.01 eV.", "The remaining notes are on the crystal's structure and ground state.", "The crystal's structure is within 0.1 Å of space group R3.", "The crystal's relaxation began in space group R3 with 36 atoms in the primitive cell, and didn't keep that symmetry.", "The magnetic order is undecided, since the lowest states are too close to rank with confidence."]}, "run_times": {"this_property": ["HSE06 single point with band energies (36 atoms, 3×3×3 k-mesh, bands at 7 k-points, spin-polarised): 4.4 min on 32 vCPUs (AMD EPYC)."]}}